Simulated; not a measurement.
{"material": "amorphous Zr₂Al₂O₇", "defect": "O vacancy", "method": "These results are calculated by density functional theory, in the hybrid HSE06 unless a key names another functional. The film is modelled by 6 periodic cells, with no surface, which were chosen from 8 for a low energy and a wide gap. First the learned potential PET-MAD-S 1.6 quenched them from the melt at about 60 K/ps, with springs to keep hot anions from pairing. r²SCAN then aged each by keeping whichever of over 100 local disturbances lowered it, and r²SCAN+rVV10 relaxed it to zero stress. Plain r²SCAN then relaxed its atoms once more. Each site is a random O atom of a cell. The film only relaxes about the defect, and isn't melted or annealed with it. The search can move the defect by a bond or more, and to another place at each charge. Our plane-wave PAW DFT code relaxed each charge at fixed volume and spin, first in r²SCAN (500 eV) from distorted starts and from the neighbouring charges' structures, and then in HSE06 (450 eV) from the best of those, at Γ. Spin–orbit coupling and zero-point motion are left out. Charged cells have Kumagai and Oba's correction, and vertical levels that of Gake et al., both in our own code, with the film's dielectric constants from perturbation theory in r²SCAN, at Γ in one to three of its cells.", "known_error": "In our tests, mostly on vacancies, H and main-group guests in oxides and nitrides, a site's thermodynamic level in HSE06 moved by 0.05 eV in VASP at the same structures (root mean square), by 0.2 in a cell four times as large, and by 0.2 with 60% more starts, which moved a mean of six sites by 0.1. Most hardly moved, and a few by 1 eV or more. Those starts moved HSE06's vertical levels by 0.4 eV, and formation energies in both HSE06 and r²SCAN by 0.2, apart from two sites in Si₃N₄. Where we compared them, HSE06's gaps of such cells lay from about 1.5 eV under measured ones (SiO₂ and AlN) to about 1 over (Nb₂O₅), so whether a level near an edge is in a real film's gap isn't settled.", "check_against_measurements": "In HSE06, eleven vertical levels in amorphous oxides were 0.9 eV from measured absorption, photoemission and detrapping energies (root mean square), which misses our bar of 0.6, though an absorption also has the attraction that these leave out. The error in a change was 1.2 eV, against 2.1 for predicting none. HSE06's thermodynamic levels in two silicate glasses failed against redox potentials in melts: under 80% of pairs were in order, and changes were worse than predicting none. A melt compensates each charge and these cells don't, and the errors follow the defect's charge, by about 1 eV for each unit.", "definitions": "A level is the Fermi level at which two relaxed charges are equal in energy, whatever barrier lies between them. A vertical level keeps the atoms of its first charge, and has no attraction between electron and hole. Each method's edges are its own highest filled and lowest empty levels of the same cell with nothing added. They can be tail states, and they and the film's own traps can lie on the miscoordinated atoms that a fast quench leaves. U is the level at which a charge gains an electron less that at which it loses one. It is given only at sites where every carrier is on or beside the defect, so its mean needn't be the difference of the mean levels. A carrier counts as spread if under about half of it lies in a sphere of 15 atoms' volume. So small a cell can't hold a shallow, hydrogen-like state. A state with no unpaired electron is spin-restricted. Each method has its own state of each charge, which is the lowest that it found, except that one with a spread carrier has to be 0.7 eV lower to count, and one with a carrier trapped elsewhere 0.5 eV. Charges that weren't tried can be lower, as the film itself can trap further carriers. A bond is any contact within 0.45 Å of the covalent radii's sum that no third atom bridges at over 80°. Formation energies have the Fermi level at the method's own valence edge, and exchange atoms with O₂ molecules. They leave out what the glass itself gained, where undoing the defect shows a gain. That as first relaxed is of the vacancy where it was made, with no search. An atom's spin or share is that in its Voronoi cell.", "charges_tried": ["+2", "+1", "0", "−1", "−2"], "site": "6 of 6", "place_angstrom": [0.45, 3.9, 3.93], "bonds_of_the_O_that_was_there_in_r2scan": "Zr at 2.04, Zr at 2.10, Zr at 2.12 Å", "the_host_cells_atoms_by_number_of_bonds_in_r2scan": {"Al": {"4": 12, "5": 7, "6": 1}, "O": {"2": 2, "3": 62, "4": 5, "5": 1}, "Zr": {"5": 2, "6": 11, "7": 6, "8": 1}}, "structure_before_relaxing_made_from_the_r2scan_host": {"lattice_angstrom": [[11.048, -0.117, -0.36], [-0.117, 11.041, 0.111], [-0.36, 0.111, 11.042]], "positions_angstrom": {"Al1": [9.02, 8.22, 4.74], "Al2": [2.65, 10.62, 2.35], "Al3": [5.67, 11.03, 6.75], "Al4": [3.94, 6.44, 6.28], "Al5": [9.62, 8.71, 8.34], "Al6": [8.91, 4.61, 0.63], "Al7": [7.13, 10.67, 3.68], "Al8": [0.46, 10.47, 6.82], "Al9": [2.37, 8.99, 0.42], "Al10": [9.7, 0.18, 9.19], "Al11": [9.42, 9.19, 0.56], "Al12": [5.94, 4.72, 7.82], "Al13": [8.61, 5.56, 3.72], "Al14": [2.95, 0.6, 6.79], "Al15": [5.96, 3.73, -0.02], "Al16": [3.17, 3.67, 6.39], "Al17": [4.29, 1.49, 4.34], "Al18": [1.43, 1.29, 10.84], "Al19": [8.94, 4.15, 6.28], "Al20": [6.25, 3.6, 3.49], "O21": [9.26, 1.82, 7.86], "O22": [4.35, 4.64, -0.03], "O23": [7.74, 8.59, 0.64], "O24": [0.22, 1.42, 3.34], "O25": [2.82, 5.28, 5.41], "O26": [0.23, 1.05, 9.61], "O27": [1.49, 5.88, 9.6], "O28": [1.78, 10.68, 0.77], "O29": [10.72, 8.59, 4.51], "O30": [8.55, 9.6, 3.78], "O31": [1.68, 7.55, 1.0], "O32": [3.62, 2.22, 7.44], "O33": [5.72, 3.59, 1.79], "O34": [7.41, 3.96, 7.15], "O35": [10.13, 4.37, 7.55], "O36": [9.65, 5.37, 5.15], "O37": [1.59, 2.4, 1.07], "O38": [5.91, 9.32, 3.54], "O39": [2.02, 10.0, 6.14], "O40": [4.87, 10.57, 10.47], "O41": [3.09, 2.7, 4.82], "O42": [5.23, 8.0, 10.44], "O43": [5.68, 3.58, 9.15], "O44": [5.26, 7.21, 1.98], "O45": [4.41, 4.82, 7.06], "O46": [6.75, -0.06, 1.81], "O47": [1.39, 3.78, 6.79], "O48": [5.86, 2.08, 4.12], "O49": [8.96, 2.95, 1.48], "O50": [6.36, 1.15, 7.88], "O51": [6.65, 2.02, -0.24], "O52": [7.15, 5.06, 0.29], "O53": [8.7, 8.13, 6.46], "O54": [7.9, 3.97, 3.88], "O55": [1.0, 6.65, 3.8], "O56": [8.74, 3.92, 9.99], "O57": [5.43, 5.19, 3.74], "O58": [5.74, 6.82, 6.0], "O59": [4.36, 0.34, 5.65], "O60": [9.51, 10.76, 1.37], "O61": [3.49, 7.51, 7.73], "O62": [1.48, 9.86, 3.4], "O63": [1.16, 7.09, 6.46], "O64": [2.97, 2.02, 10.27], "O65": [9.52, 2.61, 5.52], "O66": [2.39, 8.85, 9.79], "O67": [6.97, 10.97, 5.52], "O68": [7.81, 7.06, 4.05], "O69": [10.34, 8.38, 1.8], "O70": [2.74, 4.47, 2.14], "O71": [0.64, 3.54, 9.71], "O72": [1.23, 1.02, 7.15], "O73": [7.97, 8.18, 8.98], "O74": [3.69, 7.66, 4.8], "O75": [0.21, 9.27, 8.04], "O76": [6.46, 6.23, 8.55], "O77": [0.48, 5.0, 0.7], "O78": [8.52, 1.05, 3.35], "O79": [5.72, 9.39, 7.47], "O80": [10.39, -0.08, 5.23], "O81": [10.4, 7.07, 8.55], "O82": [3.71, 9.41, 1.6], "O83": [3.69, 10.89, 8.27], "O84": [8.41, 0.96, 10.11], "O85": [9.07, 6.34, 10.84], "O86": [3.33, 1.05, 2.92], "O87": [9.8, 9.58, 10.03], "O88": [9.45, 5.4, 2.22], "O89": [9.04, 10.43, 7.76], "Zr90": [1.86, 2.72, 3.06], "Zr91": [5.63, 7.43, 3.99], "Zr92": [5.73, 9.27, 1.1], "Zr93": [1.75, 8.39, 4.85], "Zr94": [8.14, 1.14, 1.0], "Zr95": [4.26, 9.05, 9.01], "Zr96": [6.95, 7.81, 7.28], "Zr97": [9.71, 2.69, 3.41], "Zr98": [2.29, 4.18, 0.01], "Zr99": [0.23, 2.64, 8.04], "Zr100": [0.19, 6.7, 1.95], "Zr101": [4.57, 1.44, 9.24], "Zr102": [10.38, 5.26, 9.42], "Zr103": [4.54, 5.3, 1.92], "Zr104": [7.62, 2.53, 8.98], "Zr105": [0.82, 5.32, 5.46], "Zr106": [10.43, 10.3, 3.2], "Zr107": [8.82, 0.69, 6.12], "Zr108": [1.4, 7.54, 8.45], "Zr109": [7.1, 7.05, 10.41]}}, "gap_in_hse06_ev": 5.43, "gap_in_r2scan_ev": 4.22, "levels": [{"charges": "+2/+1", "above_valence_edge_in_hse06_ev": 3.91, "below_conduction_edge_in_hse06_ev": 1.53, "above_valence_edge_in_r2scan_ev": 3.03}, {"charges": "+1/0", "above_valence_edge_in_hse06_ev": 4.09, "below_conduction_edge_in_hse06_ev": 1.35, "above_valence_edge_in_r2scan_ev": 3.27}, {"charges": "0/−1", "above_valence_edge_in_hse06_ev": 5.04, "below_conduction_edge_in_hse06_ev": 0.4, "above_valence_edge_in_r2scan_ev": 4.14}, {"charges": "−1/−2", "above_valence_edge_in_hse06_ev": 5.04, "below_conduction_edge_in_hse06_ev": 0.4, "above_valence_edge_in_r2scan_ev": 4.32}], "vertical_levels": [{"from_charge": "+2", "to_charge": "+1", "above_valence_edge_in_hse06_ev": 4.99, "below_conduction_edge_in_hse06_ev": 0.44}, {"from_charge": "+1", "to_charge": "+2", "above_valence_edge_in_hse06_ev": 2.56, "below_conduction_edge_in_hse06_ev": 2.87}, {"from_charge": "+1", "to_charge": "0", "above_valence_edge_in_hse06_ev": 5.0, "below_conduction_edge_in_hse06_ev": 0.44}, {"from_charge": "0", "to_charge": "+1", "above_valence_edge_in_hse06_ev": 3.03, "below_conduction_edge_in_hse06_ev": 2.41}, {"from_charge": "−1", "to_charge": "0", "above_valence_edge_in_hse06_ev": 3.95, "below_conduction_edge_in_hse06_ev": 1.48}, {"from_charge": "−2", "to_charge": "−1", "above_valence_edge_in_hse06_ev": 4.11, "below_conduction_edge_in_hse06_ev": 1.33}], "u_by_charge_in_hse06_ev": {"+1": 0.18, "0": 0.95, "−1": 0.0}, "neutral_formation_energy_as_first_relaxed_in_hse06_ev": 6.67, "neutral_formation_energy_as_first_relaxed_in_r2scan_ev": 6.85, "states_in_hse06": [{"charge": "+2", "unpaired_electrons": 0, "lowest_of_the_charges_tried_at_fermi_levels": "below 3.91 eV", "formation_energy_in_hse06_ev": -1.52, "formation_energy_in_r2scan_ev": 0.35, "correction_included_in_hse06_ev": 0.28, "O_atoms_that_moved_over_1.2_angstrom_and_may_have_moved_the_defect": 1, "unpaired_electrons_tried_in_either_method": [0], "starts": {"HSE06": 1, "r²SCAN": 9}, "largest_force_ev_per_angstrom": 0.014, "relaxed_positions_of_atoms_that_moved_over_0.15_angstrom": {"Al7": [7.02, 10.86, 3.75], "Al13": [8.46, 5.58, 3.74], "Al20": [6.11, 3.5, 3.4], "O24": [0.5, 3.53, 3.9], "O29": [10.6, 8.45, 4.47], "O30": [8.44, 9.7, 3.97], "O31": [1.53, 7.7, 1.08], "O36": [9.6, 5.17, 5.05], "O37": [1.64, 2.46, 1.22], "O38": [5.81, 9.48, 3.75], "O41": [3.45, 2.84, 4.75], "O44": [5.4, 7.35, 1.98], "O48": [5.95, 1.8, 3.83], "O54": [7.73, 3.97, 3.83], "O55": [0.92, 6.52, 3.8], "O67": [7.03, 11.17, 5.61], "O69": [10.17, 8.34, 1.84], "O70": [2.9, 4.68, 2.04], "O78": [8.78, 1.13, 3.27], "O80": [10.59, -0.07, 5.06], "O86": [3.21, 1.07, 3.02], "O88": [9.42, 5.23, 2.31], "O89": [9.22, 10.44, 7.67], "Zr90": [2.23, 3.07, 3.02], "Zr91": [5.53, 7.59, 4.01], "Zr97": [9.52, 3.01, 3.39], "Zr103": [4.78, 5.44, 1.75], "Zr106": [10.3, 10.07, 3.18], "Zr107": [9.0, 0.67, 6.01]}}, {"charge": "+1", "unpaired_electrons": 1, "carriers": "on or beside the defect", "lowest_of_the_charges_tried_at_fermi_levels": "above 3.91 eV and below 4.09 eV", "formation_energy_in_hse06_ev": 2.38, "formation_energy_in_r2scan_ev": 3.38, "correction_included_in_hse06_ev": 0.03, "O_atoms_that_moved_over_1.2_angstrom_and_may_have_moved_the_defect": 1, "atoms_with_most_spin": [{"atom": "Zr106", "spin": 0.24, "from_where_the_vacancy_was_made_angstrom": 4.8, "bonds": "O at 2.06, O at 2.07, O at 2.14, O at 2.17, O at 2.20, O at 2.31, O at 2.63 Å"}, {"atom": "Zr90", "spin": 0.19, "from_where_the_vacancy_was_made_angstrom": 2.1, "bonds": "O at 2.00, O at 2.01, O at 2.06, O at 2.12, O at 2.20 Å"}, {"atom": "Zr97", "spin": 0.16, "from_where_the_vacancy_was_made_angstrom": 2.1, "bonds": "O at 2.04, O at 2.06, O at 2.07, O at 2.11, O at 2.12, O at 2.62 Å"}], "unpaired_electrons_tried_in_either_method": [1], "starts": {"HSE06": 1, "r²SCAN": 17}, "largest_force_ev_per_angstrom": 0.028, "relaxed_positions_of_atoms_that_moved_over_0.15_angstrom": {"O24": [0.47, 3.69, 3.96], "O48": [5.87, 1.99, 3.98], "O78": [8.67, 1.07, 3.3], "Zr90": [2.05, 2.89, 3.03], "Zr97": [9.58, 2.89, 3.39], "Zr103": [4.63, 5.38, 1.82]}}, {"charge": "0", "unpaired_electrons": 0, "carriers": "on or beside the defect", "lowest_of_the_charges_tried_at_fermi_levels": "above 4.09 eV and below 5.04 eV", "formation_energy_in_hse06_ev": 6.47, "formation_energy_in_r2scan_ev": 6.65, "O_atoms_that_moved_over_1.2_angstrom_and_may_have_moved_the_defect": 1, "other_minima": [{"uncorrected_energy_over_this_in_hse06_ev": 0.2, "unpaired_electrons": 0}, {"uncorrected_energy_over_this_in_hse06_ev": 0.87, "unpaired_electrons": 2}], "unpaired_electrons_tried_in_either_method": [0, 2], "starts": {"HSE06": 3, "r²SCAN": 27}, "largest_force_ev_per_angstrom": 0.034, "relaxed_positions_of_atoms_that_moved_over_0.15_angstrom": {"O24": [0.48, 3.81, 3.96], "O78": [8.66, 1.01, 3.31]}}, {"charge": "−1", "unpaired_electrons": 1, "carriers": "on or beside the defect", "lowest_of_the_charges_tried_at_fermi_levels": "above 5.04 eV and below 5.04 eV", "formation_energy_in_hse06_ev": 11.51, "formation_energy_in_r2scan_ev": 10.78, "correction_included_in_hse06_ev": 0.18, "shortest_new_or_shortened_unbridged_contacts_between_the_films_cations": ["Zr90–Zr105 at 3.55 Å"], "atoms_with_most_spin": [{"atom": "Zr90", "spin": 0.36, "from_where_the_vacancy_was_made_angstrom": 1.9, "bonds": "O at 2.08, O at 2.10, O at 2.18, O at 2.21, O at 2.35, Zr at 3.55 Å"}, {"atom": "Zr97", "spin": 0.32, "from_where_the_vacancy_was_made_angstrom": 2.0, "bonds": "O at 2.10, O at 2.12, O at 2.16, O at 2.20, O at 2.32, O at 2.71 Å"}], "other_minima": [{"uncorrected_energy_over_this_in_hse06_ev": -0.3, "unpaired_electrons": 1, "carriers": "some trapped elsewhere in the film"}], "unpaired_electrons_tried_in_either_method": [1], "starts": {"HSE06": 2, "r²SCAN": 26}, "largest_force_ev_per_angstrom": 0.032, "relaxed_positions_of_atoms_that_moved_over_0.15_angstrom": {"Zr97": [9.78, 2.81, 3.33]}}, {"charge": "−2", "unpaired_electrons": 0, "carriers": "on or beside the defect", "lowest_of_the_charges_tried_at_fermi_levels": "above 5.04 eV", "formation_energy_in_hse06_ev": 16.54, "formation_energy_in_r2scan_ev": 15.11, "correction_included_in_hse06_ev": 0.51, "O_atoms_that_moved_over_1.2_angstrom_and_may_have_moved_the_defect": 1, "shortest_new_or_shortened_unbridged_contacts_between_the_films_cations": ["Zr90–Zr106 at 3.24 Å"], "other_minima": [{"uncorrected_energy_over_this_in_hse06_ev": -0.06, "unpaired_electrons": 0, "carriers": "some trapped elsewhere in the film"}], "unpaired_electrons_tried_in_either_method": [0], "starts": {"HSE06": 2, "r²SCAN": 16}, "largest_force_ev_per_angstrom": 0.047, "relaxed_positions_of_atoms_that_moved_over_0.15_angstrom": {"Al1": [9.04, 8.38, 4.73], "Al14": [2.96, 0.71, 6.68], "Al18": [1.42, 1.39, 10.96], "Al20": [6.04, 3.83, 3.49], "O24": [0.37, 3.69, 3.99], "O25": [2.86, 5.08, 5.33], "O26": [0.19, 1.11, 9.75], "O30": [8.64, 9.92, 4.04], "O31": [1.41, 7.73, 0.81], "O37": [1.69, 2.51, 1.23], "O38": [5.95, 9.43, 3.92], "O41": [2.71, 2.21, 5.12], "O44": [5.45, 7.46, 1.92], "O48": [5.42, 2.63, 4.47], "O49": [8.85, 3.01, 1.39], "O54": [7.69, 4.18, 3.87], "O57": [5.31, 5.46, 3.55], "O62": [1.58, 9.49, 3.3], "O63": [1.2, 6.92, 6.48], "O65": [9.34, 2.6, 5.44], "O67": [7.0, 11.26, 5.56], "O68": [7.86, 7.21, 4.03], "O69": [10.22, 8.27, 1.85], "O70": [2.8, 5.37, 1.76], "O72": [1.27, 0.99, 7.35], "O78": [8.15, 1.31, 3.21], "O80": [10.64, 0.06, 5.18], "O86": [3.46, 0.92, 2.94], "O89": [9.19, 10.43, 7.72], "Zr90": [1.53, 2.13, 3.23], "Zr92": [5.7, 9.33, 0.92], "Zr97": [9.51, 2.93, 3.35], "Zr98": [2.31, 4.3, 0.1], "Zr103": [4.71, 5.58, 1.62], "Zr105": [0.85, 5.19, 5.38], "Zr106": [10.66, 10.36, 3.17], "Zr107": [8.97, 0.66, 6.02]}}]}